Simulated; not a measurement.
{"formula": "Hf0.762Cr0.238Se2", "space_group": "P-3m1", "property": "random alloy", "of": {"alloy": "Hf1-xCrxSe2", "x": 0.238}, "method": {"name": "r²SCAN+rVV10 on a special quasirandom cell of 63 atoms, at 0 K and without the entropy of mixing", "program": "The DFT code, and icet 4.0 for the arrangement", "known_error": "We have no test on such alloys, and in our tests on eight alloys of two metals, the mixing energy missed the measured or fitted one by 17 meV per atom on average, and by 48 in Cu–Au."}, "notes": ["In our tests on metals, r²SCAN made strong magnets' moments 14% too large on average, and gave moments to many that have no magnetic order, which can also shift a mixing energy.", "Without a U, r²SCAN's gap in a compound with moments on an open d shell can be several times too narrow, or missing.", "The distances are means over each shared site's 6 nearest atoms."], "structure": {"cell": {"a": 3.691, "c": 6.102}, "sites": [[{"Hf": 0.762, "Cr": 0.238}, "1a", 0, 0, 0], ["Se", "2d", "1/3", "2/3", 0.2533]], "relaxed_in": "r²SCAN+rVV10", "starting_structure": "one between the relaxed HfSe2 and CrSe2, both begun in the structure of HfSe2, which is a calculated one from the Materials Project"}, "values": {"mixing_energy_meV_per_atom": 22.3, "interaction_parameter_eV_per_shared_site": 0.369, "formation_energy_eV_per_atom": -1.31, "net_spin_moment_μB_per_atom": 0.21, "mean_sizes_of_spin_moments_in_atomic_spheres_μB": {"Cr": 2.82}, "density_g_per_cm3": 7.07, "volume_Å3_per_atom": 24.0, "volume_above_vegards_law_percent": 0.1, "mean_nearest_neighbour_distances_Å": {"Hf–Se": 2.66, "Cr–Se": 2.56}}, "ground_state": {"method": "r²SCAN+rVV10", "program": "dft", "energy_above_hull_meV_per_atom": 35}, "notes_on_the_results": {"notes": ["The cell has no gap in r²SCAN+rVV10, so HSE06 wasn't run.", "By a learned potential, CrSe2 would distort in this structure and gain 10 meV per atom. Its energy and volume leave that out, while the alloy's cell was free to distort, so the mixing energy may be too low, and the departure from Vegard's law may be the distortion's.", "Among measured and predicted phases the hull is of HfSe2 (P-3m1), Cr2Se3 (R-3) and HfSe3 (P2_1/m), and lies 13 meV per atom below the end members in this structure, from which the mixing energy is taken.", "The mixing energy takes the end members on the cell's own k-points, and would be 22.2 meV per atom with them on their usual meshes. In our tests on small cells of metals, the k-points left errors of up to 4 meV per atom in the mixing energy.", "The cell's spins were started in the ferromagnetic order that was found for CrSe2. No other start was tried, so a lower state may exist, and a real alloy's spins may be disordered. The mixing energy is taken from each end member's own lowest state, which for HfSe2 has no moments.", "The structure is the supercell's average, in HfSe2's symmetry, and the atoms lie up to 0.15 Å from its sites. A learned potential took the relaxation's first steps, and DFT finished it.", "The formation energy is relative to antiferromagnetic bcc Cr, hcp Hf and trigonal Se."]}, "run_times": {"this_property": ["r²SCAN+rVV10 single point, 3 runs (3 atoms): from 4 s (196 k-points) to 5 s (600 k-points) on 4 vCPUs, summing to 14 s.", "r²SCAN+rVV10 relaxation, 2 runs (3 atoms): 11 s (288 k-points, 7 steps) and 17 s (600 k-points, 3 steps) on 4 vCPUs (Intel Xeon).", "r²SCAN+rVV10 single point with band energies, 3 runs (3 atoms, 320 k-points): from 6 s (bands at 30 k-points) to 12 s (bands at 207 k-points) on 4 vCPUs, summing to 26 s.", "r²SCAN+rVV10+SOC single point with band energies (3 atoms, 196 k-points, bands at 10 k-points): 5 s on 4 vCPUs (AMD EPYC).", "r²SCAN+rVV10+SOC single point with band energies (3 atoms, 196 k-points, with a search for the band edges over many further k-points): 3 s on 16 vCPUs (AMD EPYC).", "The learned potential PET-OMat, first guess at the structure, which DFT may not use (3 atoms): 9 s on 4 vCPUs (AMD EPYC).", "r²SCAN+rVV10 single point, 8 runs: from 3 s (3 atoms, 196 k-points, spin-polarised) to 1.8 min (3 atoms, 1,680 k-points, spin-polarised) on 4 vCPUs (AMD EPYC), summing to 2.9 min.", "r²SCAN+rVV10 single point, 6 runs (spin-polarised, light settings): from 6 s to 30 s (both of those: 6 atoms, 300 k-points) on 16 vCPUs (Intel Xeon), summing to 1.7 min.", "r²SCAN+rVV10 single point (63 atoms, 80 k-points, spin-polarised): 11 min on 32 vCPUs (Intel Xeon).", "r²SCAN+rVV10 relaxation, 7 runs (spin-polarised): from 4 s (3 atoms, 847 k-points, 7 steps) to 14 min (63 atoms, 36 k-points, 7 steps) on 16 vCPUs, summing to 16 min.", "r²SCAN+rVV10 single point with band energies (3 atoms, 3,600 k-points, bands at 348 k-points, spin-polarised): 18 s on 16 vCPUs (Intel Xeon).", "The learned potential PET-OMat, relaxations of the shaken end members, with the choice of their supercell (63 atoms): 63 s on 4 vCPUs (Intel Xeon).", "icet and the learned potential PET-OMat, search for a special quasirandom structure, and its relaxation to start DFT from (63 atoms): 48 s on 4 vCPUs (Intel Xeon).", "Together these used 11 vCPU-hours.", "Of these, the runs added for a random alloy's supercell (methods run: r²SCAN+rVV10, a learned potential) used 11 vCPU-hours.", "A calculation may also rest on runs that weren't added for it.", "Its runs, timed or not, include those on its pure end members."]}}